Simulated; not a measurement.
{"material": "amorphous SiO₂/largely crystalline HfO₂ with an oxide layer of 50% Ce and 50% Y", "family": "dipole layers between amorphous silica and largely crystalline hafnia", "design": {"dopant": "Y", "codopant": "Ce", "share": 50}, "added_cations_1e14_per_cm2": {"Ce": 3.63, "Y": 3.63}, "method": "Learned potentials made this structure. NEP89 quenched the two films, and PET-MAD relaxed them, and then, with every mass set to 25 u, melted the middle of the stack at 5000 K, held it at 3200 K for 4.5 ps, cooled it to 1400 K in 9 ps and then to 100 K, and relaxed it. r²SCAN at 500 eV (PAW, Γ point, dipole correction) then relaxed it for up to 12 steps, towards 0.12 eV/Å. Atoms tagged 0 stayed where the potentials put them, and those tagged 2 moved as one body. The undoped stacks' and crystalline oxides' values were calculated beforehand in the DFT code, with the same PAW files. A threshold shift is the vacuum step of a blank, which is the same stack with a layer of HfO₂, less this stack's.", "check_against_measurements": "This method missed its check: for six elements, differences between mean shifts were 0.32 V off, where 0.25 was allowed and predicting no change gives 0.44. That supports a large change's direction, and not its size. The other quantities are unchecked. No measured shift was compared for Ce. Measured with Y alone, in other stacks: −0.14 V for 0.1 nm of its oxide, and −0.22 V for 0.7 nm (Zheng et al., IEEE Transactions on Electron Devices, 2022).", "limits": "There is no silicon channel, gate metal or fixed charge, and the layer was put at the interface by hand. The potentials have no explicit long-range electrostatics. PET-MAD's energies favour large dipoles more than r²SCAN's do, so it probably exaggerates differences between layers. The slab's free faces can set its gap. The melt's height is fixed by an assumed volume for each oxide, which the added thickness mostly repeats.", "note": "This is one small glass. Its step scatters from glass to glass by 0.6 to 1.2 V, depending on the layer, so only the mean of many is a prediction. A state's shares are as the DFT code divides it among the atoms, and another division would give other shares.", "zero_of_the_shifts": "The blank only adds HfO₂ to HfO₂, which should shift nothing, yet its vacuum step lies 0.26 ± 0.05 V from that of the stack with no layer, for an unknown cause. So the zero of these shifts is unsure by about that much, and those from the blank were mostly more negative than the measured ones.", "threshold_shift_of_all_cells_V": {"mean": -0.413, "standard_error": 0.062, "cells": 125, "mean_from_the_stack_with_no_layer": -0.145}, "r2SCAN": {"vacuum_step_hafnia_less_silica_eV": -1.899, "slab_gap_eV": 1.492, "highest_filled_state_shares": {"Si": 0.03, "O": 0.94, "Hf": 0.01, "Ce": 0.02, "Y": 0.01}, "lowest_empty_state_shares": {"Si": 0.0, "O": 0.03, "Hf": 0.0, "Ce": 0.96, "Y": 0.0}, "threshold_shift_V": 1.048, "largest_force_left_eV_per_angstrom": 1.067, "dopants": {"Ce": {"effective_coordination_number": 4.71, "oxygen_bond_angstrom": 2.201, "share_of_its_oxygens_on_Si": 0.47, "share_of_its_oxygens_on_Hf": 0.53}, "Y": {"effective_coordination_number": 5.0, "oxygen_bond_angstrom": 2.234, "share_of_its_oxygens_on_Si": 0.74, "share_of_its_oxygens_on_Hf": 0.26}}, "Si_O_Si_bridges": 39, "oxygens_on_one_Si": 18, "O_O_bonds": 0}, "structure_from_the_learned_potentials": {"cell_angstrom": [10.5, 10.5, 29.0], "elements": "Si O Si O O O O O O Si O O O O Si Si O Si O Si O O O O Si O Si Si O O Si O O Si Si Si O O O Si O Si O O O Si Si Si Si O O O O O O O O O O O Si Si O O Si O O Si O O O O O O O Hf Hf O O Hf O O O Hf O O Hf O Hf O O Hf O Hf O O Hf Hf O O Hf O O Hf O O O O Hf Hf Hf O O O O O Hf O Hf O O O O O O O O Hf Hf O O O Hf Hf Hf O O O O O O Hf Hf O O Ce O Y O O Y Y Ce Ce O O O Ce O O O Y O O O O", "tags": "0001010000110101000111100111100111110110010100100001100100011101111000111121211111212121212121111122121121212222111221222221121112212212122212221111111111111111111111", "positions_angstrom": [[9.522, 5.212, 6.24], [1.116, 10.161, 7.45], [8.882, 2.516, 6.233], [1.778, 1.603, 13.553], [2.77, 6.05, 5.407], [5.923, 2.321, 10.842], [8.828, 3.955, 5.456], [6.67, 3.954, 8.806], [2.35, 8.626, 5.525], [1.227, 9.735, 5.861], [8.373, 3.012, 16.192], [1.097, 6.076, 14.477], [7.623, 1.512, 5.966], [4.113, 8.317, 9.831], [9.323, 7.994, 6.18], [3.501, 4.568, 8.93], [2.025, 3.406, 5.145], [4.542, 7.228, 8.69], [2.175, 1.933, 7.196], [2.813, 2.699, 13.131], [8.346, 1.077, 10.334], [0.171, 1.24, 9.006], [2.435, 3.386, 11.721], [5.944, 7.46, 7.872], [6.15, 8.318, 6.492], [2.035, 8.987, 17.27], [1.068, 4.515, 14.778], [10.349, 8.069, 9.245], [2.702, 0.175, 9.366], [8.635, 5.38, 7.608], [1.447, 2.0, 5.738], [4.404, 2.328, 13.081], [6.04, 4.37, 12.739], [3.246, 9.038, 16.116], [9.572, 5.531, 11.045], [2.112, 4.954, 11.414], [1.71, 0.561, 5.018], [4.202, 3.156, 9.209], [3.082, 10.081, 14.958], [3.375, 7.465, 5.976], [9.518, 6.581, 5.397], [5.84, 2.768, 12.427], [7.717, 8.217, 6.072], [4.622, 5.736, 9.288], [3.365, 7.484, 7.601], [2.111, 4.739, 6.121], [8.928, 9.346, 15.374], [8.258, 4.146, 8.583], [6.875, 0.624, 7.132], [3.033, 4.495, 7.417], [9.944, 7.774, 7.686], [7.152, 2.112, 13.147], [0.524, 5.203, 11.701], [5.924, 9.937, 6.584], [8.842, 2.826, 7.831], [9.622, 9.423, 9.752], [4.935, 7.755, 5.52], [0.576, 4.932, 6.62], [10.242, 9.147, 5.491], [1.447, 8.239, 9.491], [9.221, 0.403, 9.177], [5.744, 2.67, 9.263], [5.98, 1.523, 8.124], [1.191, 4.337, 16.391], [2.671, 9.155, 10.113], [9.016, 4.39, 9.996], [10.285, 3.663, 14.306], [1.67, 0.915, 8.348], [10.326, 1.927, 5.861], [8.086, 10.448, 7.977], [2.219, 4.985, 9.788], [2.498, 9.354, 11.666], [5.652, 6.926, 13.981], [0.148, 6.509, 18.082], [1.399, 4.602, 23.978], [1.254, 10.419, 18.554], [8.404, 6.047, 22.448], [4.708, 9.071, 16.895], [1.325, 1.028, 16.766], [1.419, 4.832, 18.397], [9.88, 0.036, 12.646], [4.914, 5.656, 16.351], [6.647, 2.211, 21.972], [3.104, 7.471, 19.877], [1.392, 2.159, 23.915], [4.921, 6.178, 20.216], [3.148, 3.454, 23.554], [1.387, 6.192, 20.332], [6.649, 3.461, 23.558], [1.392, 1.029, 20.302], [4.902, 9.853, 23.974], [3.14, 2.323, 19.81], [10.146, 7.454, 21.957], [6.591, 7.396, 19.823], [8.334, 1.031, 20.286], [7.811, 9.451, 14.235], [8.357, 10.492, 18.421], [5.043, 10.222, 18.595], [6.652, 10.181, 22.161], [8.405, 9.859, 23.972], [6.509, 2.45, 19.81], [3.152, 4.925, 22.162], [8.671, 7.97, 16.225], [10.332, 7.521, 19.796], [10.149, 10.18, 22.151], [4.739, 8.675, 19.815], [3.147, 2.204, 21.966], [3.25, 0.674, 18.517], [4.902, 0.796, 22.452], [10.152, 8.708, 23.54], [1.4, 0.793, 22.44], [10.141, 2.208, 21.961], [9.906, 9.215, 18.783], [7.787, 5.433, 15.79], [6.715, 6.16, 18.219], [8.4, 2.166, 23.924], [4.902, 6.044, 22.451], [8.466, 6.731, 20.264], [3.153, 8.706, 23.544], [6.662, 7.459, 21.966], [3.156, 7.453, 21.962], [3.154, 10.177, 22.154], [4.896, 4.605, 23.982], [4.823, 3.538, 20.044], [6.565, 1.027, 18.278], [1.402, 7.411, 23.91], [3.156, 3.64, 18.183], [9.96, 2.628, 19.905], [8.052, 4.436, 17.611], [8.412, 7.415, 23.923], [6.651, 4.932, 22.169], [3.039, 6.216, 18.316], [8.4, 0.8, 22.446], [1.401, 6.039, 22.444], [4.754, 4.933, 18.34], [4.895, 2.162, 23.928], [6.302, 3.592, 17.992], [4.907, 7.412, 23.921], [8.401, 4.61, 23.979], [10.151, 4.926, 22.158], [1.338, 3.512, 19.951], [6.657, 8.709, 23.55], [10.147, 3.455, 23.55], [1.403, 9.853, 23.965], [8.455, 5.594, 12.24], [8.047, 10.454, 12.206], [3.194, 5.881, 12.177], [3.657, 5.96, 14.361], [2.555, 3.94, 14.245], [4.956, 0.995, 20.337], [1.529, 10.043, 13.429], [8.101, 4.044, 14.027], [10.321, 2.131, 16.238], [6.211, 6.57, 11.909], [10.004, 3.873, 18.177], [1.601, 8.762, 19.878], [0.006, 9.194, 14.952], [6.494, 7.148, 16.023], [8.178, 3.632, 19.793], [10.032, 1.274, 18.436], [2.889, 7.578, 15.48], [0.655, 7.459, 16.136], [7.003, 8.994, 18.686], [9.738, 6.896, 10.18], [6.927, 8.29, 11.582], [8.82, 0.124, 16.421]]}, "structure_after_r2SCAN": {"cell_angstrom": [10.5, 10.5, 29.0], "elements": "Si O Si O O O O O O Si O O O O Si Si O Si O Si O O O O Si O Si Si O O Si O O Si Si Si O O O Si O Si O O O Si Si Si Si O O O O O O O O O O O Si Si O O Si O O Si O O O O O O O Hf Hf O O Hf O O O Hf O O Hf O Hf O O Hf O Hf O O Hf Hf O O Hf O O Hf O O O O Hf Hf Hf O O O O O Hf O Hf O O O O O O O O Hf Hf O O O Hf Hf Hf O O O O O O Hf Hf O O Ce O Y O O Y Y Ce Ce O O O Ce O O O Y O O O O", "tags": "0001010000110101000111100111100111110110010100100001100100011101111000111121211111212121212121111122121121212222111221222221121112212212122212221111111111111111111111", "positions_angstrom": [[9.522, 5.212, 6.24], [1.116, 10.161, 7.45], [8.882, 2.516, 6.233], [1.928, 1.162, 13.537], [2.77, 6.05, 5.407], [5.948, 2.335, 10.797], [8.828, 3.955, 5.456], [6.67, 3.954, 8.806], [2.35, 8.626, 5.525], [1.227, 9.735, 5.861], [8.254, 2.38, 15.911], [0.183, 5.295, 14.545], [7.623, 1.512, 5.966], [4.113, 8.336, 9.815], [9.323, 7.994, 6.18], [3.468, 4.543, 8.926], [2.025, 3.406, 5.145], [4.542, 7.228, 8.69], [2.175, 1.933, 7.196], [2.7, 2.388, 12.96], [8.44, 1.048, 10.382], [0.17, 1.248, 8.987], [2.165, 2.989, 11.56], [5.944, 7.46, 7.872], [6.15, 8.318, 6.492], [2.003, 8.033, 17.103], [0.791, 3.817, 14.664], [10.382, 8.06, 9.219], [2.695, 0.166, 9.371], [8.635, 5.38, 7.608], [1.447, 2.0, 5.738], [4.34, 2.392, 12.964], [6.065, 4.346, 12.764], [3.12, 8.001, 15.861], [9.594, 5.507, 11.013], [1.987, 4.611, 11.337], [1.71, 0.561, 5.018], [4.194, 3.143, 9.202], [3.066, 9.158, 14.803], [3.375, 7.465, 5.976], [9.518, 6.581, 5.397], [5.814, 2.786, 12.358], [7.717, 8.217, 6.072], [4.535, 5.734, 9.27], [3.365, 7.484, 7.601], [2.111, 4.739, 6.121], [8.742, 8.644, 14.852], [8.258, 4.146, 8.583], [6.875, 0.624, 7.132], [3.033, 4.495, 7.417], [9.944, 7.774, 7.686], [7.045, 1.99, 13.087], [0.455, 4.994, 11.685], [5.924, 9.937, 6.584], [8.842, 2.826, 7.831], [9.675, 9.418, 9.761], [4.935, 7.755, 5.52], [0.576, 4.932, 6.62], [10.242, 9.147, 5.491], [1.476, 8.207, 9.4], [9.247, 0.385, 9.156], [5.733, 2.685, 9.23], [5.98, 1.523, 8.124], [0.996, 3.286, 16.184], [2.662, 9.13, 10.071], [8.965, 4.388, 10.012], [10.18, 2.843, 13.986], [1.67, 0.915, 8.348], [10.326, 1.927, 5.861], [8.086, 10.448, 7.977], [2.113, 4.79, 9.734], [2.372, 9.245, 11.614], [5.66, 6.716, 14.111], [-0.049, 5.679, 17.787], [1.163, 3.725, 23.687], [1.048, 9.55, 18.204], [8.168, 5.17, 22.157], [4.566, 8.064, 16.676], [0.904, -0.21, 16.233], [1.208, 3.968, 18.128], [9.603, 0.165, 13.422], [4.853, 4.872, 16.175], [6.411, 1.334, 21.681], [2.853, 6.632, 19.57], [1.156, 1.282, 23.624], [4.669, 5.341, 19.962], [2.912, 2.577, 23.263], [1.148, 5.348, 20.038], [6.413, 2.584, 23.267], [1.131, 0.16, 19.969], [4.666, 8.976, 23.683], [2.913, 1.469, 19.526], [9.91, 6.577, 21.666], [6.345, 6.58, 19.613], [8.136, 0.084, 19.951], [7.702, 8.572, 13.609], [8.165, 9.639, 18.03], [4.782, 9.379, 18.3], [6.416, 9.304, 21.87], [8.169, 8.982, 23.681], [6.286, 1.551, 19.514], [2.916, 4.048, 21.871], [8.464, 7.35, 15.836], [10.103, 6.673, 19.483], [9.912, 9.303, 21.86], [4.51, 7.835, 19.527], [2.911, 1.327, 21.676], [3.015, -0.136, 18.173], [4.666, -0.081, 22.161], [9.916, 7.831, 23.249], [1.164, -0.084, 22.149], [9.905, 1.331, 21.67], [9.71, 8.322, 18.305], [7.727, 4.843, 15.796], [6.499, 5.261, 18.114], [8.164, 1.289, 23.633], [4.666, 5.167, 22.16], [8.238, 5.914, 19.986], [2.917, 7.83, 23.254], [6.426, 6.582, 21.675], [2.919, 6.576, 21.671], [2.918, 9.3, 21.863], [4.66, 3.728, 23.691], [4.616, 2.653, 19.799], [6.334, 0.115, 17.973], [1.165, 6.534, 23.619], [2.966, 2.778, 17.924], [9.782, 1.719, 19.606], [7.874, 3.602, 17.445], [8.176, 6.538, 23.632], [6.415, 4.055, 21.878], [2.844, 5.346, 18.056], [8.164, -0.077, 22.155], [1.165, 5.162, 22.153], [4.551, 4.063, 18.109], [4.659, 1.285, 23.637], [6.102, 2.713, 17.742], [4.671, 6.535, 23.63], [8.165, 3.732, 23.688], [9.915, 4.049, 21.867], [1.156, 2.64, 19.695], [6.421, 7.832, 23.259], [9.911, 2.578, 23.259], [1.167, 8.976, 23.674], [8.504, 5.706, 12.227], [8.051, 10.494, 12.179], [3.074, 5.458, 12.129], [3.963, 5.187, 14.089], [2.329, 3.633, 14.038], [4.712, 0.097, 20.039], [1.482, 9.635, 13.459], [8.153, 3.78, 13.946], [10.071, 1.229, 15.741], [6.72, 7.071, 12.268], [9.782, 3.139, 18.083], [1.325, 7.922, 19.6], [-0.194, 8.4, 14.465], [6.39, 6.526, 16.171], [7.944, 2.687, 19.579], [9.82, 0.434, 18.052], [2.669, 6.598, 15.171], [0.341, 6.822, 15.936], [6.824, 8.067, 18.332], [9.816, 6.886, 10.196], [6.997, 8.693, 11.174], [8.459, -0.634, 15.95]]}, "run_times": ["melt and quench of 2 cells with the learned potential PET-MAD, 64 runs (166 atoms): 2,122 to 6,489 s each on 4 vCPUs (AMD EPYC, Intel Xeon).", "r²SCAN relaxation, 128 runs (166 atoms): 437 to 18,633 s each on 16 vCPUs (AMD EPYC, Intel Xeon).", "HSE06 single point, 4 runs (166 atoms): 492 to 839 s each on 16 vCPUs (AMD EPYC)."]}